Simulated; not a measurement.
{"formula": "Ba2PtSi", "space_group": "Amm2", "property": "relaxed structure and formation energy", "method": {"name": "r²SCAN", "program": "our DFT code", "known_error": "On alloys and other crystals with few anions or none in our tests, it missed measured formation enthalpies by 0.05 eV per atom and volumes by 1.5% on average. Its competing phases and elements may have used any of our builds. Put on one zero, their energies agreed within 0.13 meV per atom in nine of ten, but about one magnetic run in fifty ended in another state."}, "notes": ["A learned potential took the relaxation's first steps, and DFT finished it. No distortion of lower symmetry was looked for, except any that an order of spins or orbitals brings, so the crystal may be unstable against one.", "The values with spin–orbit coupling rest on a further run, with no atom moved. All the others leave it out. In our tests on six compounds, our DFT code and VASP differed by 0.01 eV per atom on average in the coupling's effect on the formation energy.", "The hull is built from a list of measured and predicted phases of these elements, in the same method. Most of those were relaxed by a learned potential and then loosely by DFT, which in a few left the potential's cell as it was.", "In our tests the cohesive energies of 22 transition metals missed by 0.4 eV per atom on average, and a compound carries its elements' errors in proportion.", "The states at the Fermi level are averaged over about 0.1 eV.", "A label such as Ba1 counts that element's sites, in the structure's order.", "The formation energy is relative to bcc Ba, fcc Pt and diamond Si."], "values": {"formation_energy_eV_per_atom": -0.756, "energy_above_hull_meV_per_atom": 79, "cohesive_energy_eV_per_atom": 4.36, "band_gap_eV": 0.0, "states_at_fermi_level_per_eV_per_atom": 0.48, "unenhanced_sommerfeld_coefficient_mJ_per_K2_per_mol_of_atoms": 1.13, "density_g_per_cm3": 6.58, "volume_Å3_per_atom": 31.39, "magnetic_order": "none", "formation_energy_with_spin_orbit_eV_per_atom": -0.741, "band_gap_with_spin_orbit_eV": 0.0, "states_at_fermi_level_with_spin_orbit_per_eV_per_atom": 0.48, "dimensions_of_bonding": 3, "is_polar": true, "nearest_neighbours_Å": {"Pt–Si": 2.4, "Ba–Si": 3.25, "Ba–Pt": 3.3}, "neighbours": {"Ba1": "3 Pt (2 at 3.30 and 1 at 3.34 Å), 4 Si at 3.65 Å and 6 Ba (2 at 3.97 and 4 at 4.04 Å)", "Ba2": "3 Si (2 at 3.25 and 1 at 3.42 Å), 4 Pt at 3.62 Å and 6 Ba (2 at 3.97 and 4 at 4.04 Å)", "Pt": "2 Si at 2.40 Å (141° apart) and 7 Ba (2 at 3.30, 1 at 3.34 and 4 at 3.62 Å)", "Si": "2 Pt at 2.40 Å (141° apart) and 7 Ba (2 at 3.25, 1 at 3.42 and 4 at 3.65 Å)"}, "lowest_mixture_of_other_formulas": [{"formula": "BaPtSi", "space_group": "P2_13", "share_of_atoms": 0.562, "formation_energy_eV_per_atom": -1.078, "structure_is_from": "the Materials Project"}, {"formula": "Ba3Pt", "space_group": "R-3", "share_of_atoms": 0.25, "formation_energy_eV_per_atom": -0.579, "structure_is_from": "our own calculations"}, {"formula": "Ba2Si", "space_group": "Pnma", "share_of_atoms": 0.188, "formation_energy_eV_per_atom": -0.448, "structure_is_from": "the Materials Project"}], "energy_above_that_mixture_meV_per_atom": 79}, "structure": {"cell": {"a": 4.523, "b": 5.129, "c": 10.826}, "sites": [["Ba", "2a", 0, 0, 0], ["Ba", "2b", 0.5, 0, 0.3012], ["Pt", "2a", 0, 0, 0.6917], ["Si", "2b", 0.5, 0, 0.6175]], "relaxed_in": "r²SCAN", "before_relaxation": {"source": "a calculated one from the Alexandria database", "space_group": "Amm2", "cell": {"a": 4.5, "b": 5.148, "c": 11.041}, "sites": [["Ba", "2a", 0, 0, 0], ["Ba", "2b", 0.5, 0, 0.2986], ["Pt", "2a", 0, 0, 0.692], ["Si", "2b", 0.5, 0, 0.613]]}}, "notes_on_the_results": {"notes": ["Another structure of this formula, one built by analogy with a form of Mg₂PtSi, in space group P6_3/mmc, lies 1 meV per atom below the crystal, which counts as a tie, and its volume is about 21% larger.", "No moments survive from a start with parallel spins."]}, "run_times": {"relaxation_and_ground_state": ["The learned potential PET-MAD, first guess at the structure, which DFT may not use (4 atoms): 12 s on 4 vCPUs (AMD EPYC).", "Our DFT code, r²SCAN single point, 3 runs (4 atoms): from 8 s (256 k-points, light settings) to 21 s (96 k-points, spin-polarised) on 4 vCPUs (Intel Xeon), summing to 49 s.", "Our DFT code, r²SCAN relaxation (4 atoms, 336 k-points, 5 steps): 29 s on 4 vCPUs (Intel Xeon).", "Our DFT code, r²SCAN relaxation (4 atoms, 1,760 k-points, 4 steps): 18 s on 16 vCPUs (Intel Xeon).", "Our DFT code, r²SCAN single point with band energies (4 atoms, 360 k-points, bands at 304 k-points): 39 s on 4 vCPUs (Intel Xeon).", "Our DFT code, r²SCAN single point with density of states (4 atoms, 1,404 k-points): 18 s on 16 vCPUs (Intel Xeon).", "Our DFT code, r²SCAN+SOC single point with density of states (4 atoms, 1,404 k-points): 51 s on 16 vCPUs (Intel Xeon).", "Together these used 32 vCPU-minutes."]}}